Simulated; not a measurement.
{"formula": "Li4Mn3Ti3Sn2O16", "space_group": "Cm", "property": "magnetic ground state among collinear orders", "method": {"name": "r²SCAN+U (U = 1.7 eV on Mn and 1.4 eV on Ti)", "program": "dft", "known_error": "On oxides and halides with a U in our tests, it told rightly whether a magnet has a net moment or is an antiferromagnet in 158 of 184, missed measured ordered moments by 0.3 μB on average, and gave an order to 10 of 11 that really have none. Its competing phases and elements may have used any of our builds. Put on one zero, their energies agreed within 0.13 meV per atom in nine of ten, but about one magnetic run in fifty ended in another state."}, "notes": ["The moments are spins alone, and a site's is that within a sphere whose radius is about 0.4 of its atom's shortest bond.", "A label such as Mn1 counts that element's sites, in the structure's order.", "The values with spin–orbit coupling rest on a further run, with no atom moved and the spins started along c. All the others leave it out.", "In our tests on oxides, the gap in r²SCAN with a U missed measured ones by 0.5 eV on average, and was about as often too wide as too narrow."], "caution": "Some of these results are doubtful; see the notes after them.", "structure": {"cell": {"a": 10.566, "b": 5.87, "c": 9.715, "beta": 92.15}, "sites": [["Li", "2a", 0, 0, 0], ["Li", "2a", 0.0131, 0, 0.5029], ["Li", "2a", 0.3345, 0, 0.4097], ["Li", "2a", 0.6616, 0, 0.9085], ["Mn", "2a", 0.8354, 0, 0.2232], ["Mn", "4b", 0.4181, 0.246, 0.7218], ["Ti", "2a", 0.1718, 0, 0.7302], ["Ti", "4b", 0.0907, 0.2532, 0.225], ["Sn", "2a", 0.3378, 0, 1.0004], ["Sn", "2a", 0.6766, 0, 0.5019], ["O", "2a", 0.003, 0, 0.8132], ["O", "2a", 0.0159, 0, 0.3179], ["O", "2a", 0.1688, 0, 0.1151], ["O", "2a", 0.3349, 0, 0.6233], ["O", "2a", 0.4788, 0, 0.8438], ["O", "2a", 0.5232, 0, 0.345], ["O", "2a", 0.6551, 0, 0.1159], ["O", "2a", 0.8523, 0, 0.6046], ["O", "4b", 0.0989, 0.2411, 0.6103], ["O", "4b", 0.2354, 0.2671, 0.3545], ["O", "4b", 0.2506, 0.2201, 0.8559], ["O", "4b", 0.432, 0.2506, 0.1048]], "relaxed_in": "r²SCAN+U (U = 1.7 eV on Mn and 1.4 eV on Ti)", "starting_structure": "a calculated one from the Materials Project"}, "values": {"magnetic_order": "ferrimagnetic", "kind_of_order_is_decided_in_this_method": false, "net_moment_μB_per_formula_unit": 5.0, "magnetisation_T": 0.19, "site_moments_μB": {"Mn1": 4.12, "Mn2": [3.35, -3.35], "O7": 0.03, "O9": [0.05, -0.05], "O11": [0.05, -0.05], "O12": 0.03}, "with_spin_orbit": {"sizes_of_spin_moments_μB": {"Mn": {"from": 3.34, "to": 4.12}}, "net_spin_moment_μB_per_formula_unit": 5.0}, "without_it_on_the_same_k_points": {"sizes_of_spin_moments_μB": {"Mn": {"from": 3.34, "to": 4.12}}, "net_spin_moment_μB_per_formula_unit": 5.0}, "list_of_orders": [{"order": "the ground state's order (spins opposed in all of the Mn2–Mn2 pairs at 2.90 Å, all at 2.98 Å, half of the Mn1–Mn2 pairs at 5.11 Å and all of the Mn2–Mn2 pairs at 5.28 Å)", "energy_meV_per_magnetic_atom": -23}, {"order": "spins opposed in all of the Mn2–Mn2 pairs at 2.90 Å, all at 2.98 Å, half of the Mn1–Mn2 pairs at 5.11 Å and none of the Mn2–Mn2 pairs at 5.28 Å", "energy_meV_per_magnetic_atom": -21}, {"order": "spins opposed in all of the Mn2–Mn2 pairs at 2.90 Å, none at 2.98 Å, none of the Mn1–Mn2 pairs at 5.11 Å and half of the Mn2–Mn2 pairs at 5.28 Å", "energy_meV_per_magnetic_atom": -14.6}, {"order": "parallel spins", "energy_meV_per_magnetic_atom": 0}]}, "ground_state": {"method": "r²SCAN+U", "program": "dft", "energy_above_hull_meV_per_atom": 37}, "notes_on_the_results": {"notes": ["By their coarse meshes of k-points, the list's energies can be several meV off.", "The magnetic order is undecided, since most of the net moment is that of Mn spins, alone or in chains or layers, on which the other spins' couplings largely cancel, and no order was obtained that differs only in that these alternate. The values are for the one that ends lowest. Spins are opposed in all of the Mn2–Mn2 pairs at 2.89 Å and in all at 2.98 Å.", "This is the lowest state found from 13 collinear starts. The list's distances and energies, per Mn, are from rougher runs with fewer k-points, on the structure relaxed from parallel spins. With the two compared states relaxed and with the full k-points, this state lies 23 meV per Mn below parallel spins. The list leaves out further states, from −12.4 up.", "The electrons with a U may settle in several states, and this is the lowest that a search found in this cell."]}}